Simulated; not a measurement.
{"formula": "Ca2AlGeP", "space_group": "P2_1/m", "property": "band gap under pressure", "method": {"name": "r²SCAN, from cells of slightly less and more volume with the shape and atoms relaxed, at 0 K", "program": "dft", "known_error": "In our tests of r²SCAN on nine mostly stiff crystals without moments, the gap's dE/d ln V was on average 1.0 eV from the measured one and its dE/dP 7 meV per GPa, though a soft crystal's error per GPa can be many times that."}, "caution": "The crystal's structure or ground state is in some doubt; see the notes after the results.", "structure": {"cell": {"a": 6.63, "b": 4.219, "c": 8.521, "beta": 94.52}, "sites": [["Ca", "2e", 0.1444, 0.25, 0.3533], ["Ca", "2e", 0.2387, 0.25, 0.915], ["Al", "2e", 0.5215, 0.25, 0.636], ["Ge", "2e", 0.699, 0.25, 0.3742], ["P", "2e", 0.7692, 0.25, 0.8594]], "relaxed_in": "r²SCAN", "starting_structure": "a calculated one from the Alexandria database"}, "values": {"gap_slope_with_pressure_meV_per_GPa": -21.7, "gap_slope_with_log_volume_eV": 1.17, "least_direct_gap_slope_with_log_volume_eV": 1.17, "hydrostatic_bulk_modulus_GPa": 53.8}, "ground_state": {"method": "r²SCAN", "program": "dft", "energy_above_hull_meV_per_atom": 36, "band_gap_eV": 0.27, "magnetic_order": "none"}, "notes_on_the_results": {"notes": ["With 1% less and more volume (steps of 0.01 in ln V), and the shape and atoms relaxed, the pressure changes by +0.55 and −0.53 GPa, which is a bulk modulus of 53.8 GPa. Each 1% of volume changes a by 0.43%, b by 0.25% and c by 0.32%, and the angles too.", "The r²SCAN gap changes by −12 meV when squeezed and by +12 meV when stretched, so dE/d ln V is 1.17 eV and dE/dP is −21.7 meV per GPa.", "The gap stays direct, so the least direct gap has nearly the same slope.", "The remaining notes are on the crystal's structure and ground state.", "In r²SCAN, a gap as narrow as this crystal's is often half the real one, or less."]}, "run_times": {"this_property": ["r²SCAN relaxation in a fixed cell, 9 runs (10 atoms, 168 k-points): from 9 s (2 steps) to 21 s (4 steps) on 16 vCPUs (AMD EPYC), summing to 2.3 min.", "r²SCAN single point with band energies, 3 runs (10 atoms, 96 k-points): from 5 s (bands at 167 k-points) to 10 s (bands at 164 k-points) on 16 vCPUs (AMD EPYC), summing to 23 s.", "Together these used 42 vCPU-minutes."]}}